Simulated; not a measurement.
{"formula": "Pd4Zn5Al", "space_group": "C2/m", "property": "relaxed structure and formation energy", "method": {"name": "r²SCAN", "program": "dft", "known_error": "On alloys and other crystals with few anions or none in our tests, it missed measured formation enthalpies by 0.05 eV per atom and volumes by 1.5% on average. Its competing phases and elements may have used any of our builds. Put on one zero, their energies agreed within 0.13 meV per atom in nine of ten, but about one magnetic run in fifty ended in another state."}, "notes": ["The hull is built from a list of measured and predicted phases of these elements, in the same method. Most of those were relaxed by a learned potential and then loosely by DFT, which in a few left the potential's cell as it was.", "In our tests the cohesive energies of 22 transition metals missed by 0.4 eV per atom on average, and a compound carries its elements' errors in proportion.", "The states at the Fermi level are averaged over about 0.1 eV.", "A label such as Pd1 counts that element's sites, in the structure's order.", "The formation energy is relative to fcc Pd (ferromagnetic in r²SCAN, unlike the real metal; the moments lower that metal by about 10 meV per Pd atom), hcp Zn and fcc Al.", "Our list of phases has no other structure of this formula, so none was compared."], "values": {"formation_energy_eV_per_atom": -0.526, "energy_above_hull_meV_per_atom": 48, "cohesive_energy_eV_per_atom": 3.26, "band_gap_eV": 0.0, "states_at_fermi_level_per_eV_per_atom": 0.28, "unenhanced_sommerfeld_coefficient_mJ_per_K2_per_mol_of_atoms": 0.65, "density_g_per_cm3": 9.23, "volume_Å3_per_atom": 14.03, "magnetic_order": "none", "dimensions_of_bonding": 3, "is_polar": false, "nearest_neighbours_Å": {"Pd–Al": 2.59, "Pd–Zn": 2.59, "Zn–Zn": 2.63}, "neighbours": {"Pd1": "1 Al at 2.59 Å, 8 Zn at 2.59 to 2.97 Å and 5 Pd (2 at 3.05, 2 at 3.08 and 1 at 3.10 Å)", "Pd2": "2 Al at 2.60 Å, 8 Zn (6 at 2.63 to 2.67 and 2 at 3.04 Å) and 4 Pd (1 at 2.94, 2 at 3.05 and 1 at 3.10 Å)", "Zn1": "6 Zn (4 at 2.63 and 2 at 2.67 Å), 2 Al at 2.65 Å and 6 Pd (2 at 2.97 and 4 at 3.04 Å)", "Zn2": "7 Pd at 2.63 to 2.66 Å, 6 Zn at 2.67 to 3.05 Å and 1 Al at 3.04 Å", "Zn3": "6 Pd at 2.59 to 2.67 Å, 6 Zn (2 at 2.63 and 4 at 2.98 to 3.05 Å) and 2 Al at 3.07 Å", "Al": "6 Pd (2 at 2.59 and 4 at 2.60 Å) and 8 Zn (2 at 2.65, 2 at 3.04 and 4 at 3.07 Å)"}, "lowest_mixture_of_other_formulas": [{"formula": "PdZn", "space_group": "P4/mmm", "share_of_atoms": 0.4, "formation_energy_eV_per_atom": -0.596, "structure_is_from": "the Materials Project"}, {"formula": "PdZn3", "space_group": "I4/mmm", "share_of_atoms": 0.4, "formation_energy_eV_per_atom": -0.376, "structure_is_from": "the Materials Project"}, {"formula": "PdAl", "space_group": "P2_13", "share_of_atoms": 0.2, "formation_energy_eV_per_atom": -0.926, "structure_is_from": "the Materials Project"}], "energy_above_that_mixture_meV_per_atom": 48}, "structure": {"cell": {"a": 12.783, "b": 4.29, "c": 5.305, "beta": 105.32}, "sites": [["Pd", "4i", 0.1959, 0, 0.799], ["Pd", "4i", 0.4033, 0, 0.6008], ["Zn", "2a", 0, 0, 0], ["Zn", "4i", 0.2028, 0, 0.3032], ["Zn", "4i", 0.3979, 0, 0.0945], ["Al", "2c", 0, 0, 0.5]], "relaxed_in": "r²SCAN", "before_relaxation": {"source": "a calculated one from the Alexandria database", "space_group": "C2/m", "cell": {"a": 13.076, "b": 4.324, "c": 5.359, "beta": 106.35}, "sites": [["Pd", "4i", 0.1953, 0, 0.7968], ["Pd", "4i", 0.4054, 0, 0.6012], ["Zn", "2a", 0, 0, 0], ["Zn", "4i", 0.2033, 0, 0.3037], ["Zn", "4i", 0.3962, 0, 0.0911], ["Al", "2c", 0, 0, 0.5]]}}, "notes_on_the_results": {"notes": ["DFT reaches this structure both by itself and after a learned potential has taken the relaxation's first steps. No distortion of lower symmetry was looked for, except any that an order of spins or orbitals brings, so the crystal may be unstable against one.", "No lower state came from starting with parallel spins."]}, "run_times": {"relaxation_and_ground_state": ["The learned potential PET-MAD, first guess at the structure, which DFT may not use (10 atoms): 14 s on 4 vCPUs (AMD EPYC).", "r²SCAN single point, 3 runs (10 atoms): from 13 s (243 k-points, light settings) to 15 s (72 k-points, spin-polarised) on 4 vCPUs (AMD EPYC), summing to 42 s.", "r²SCAN single point, 3 runs (10 atoms): from 7 s (243 k-points, spin-polarised, light settings) to 14 s (768 k-points) on 16 vCPUs (AMD EPYC), summing to 31 s.", "r²SCAN relaxation, 4 runs (10 atoms): from 11 s (120 k-points, 5 steps) to 52 s (768 k-points, 12 steps) on 16 vCPUs (AMD EPYC), summing to 89 s.", "r²SCAN single point with band energies (10 atoms, 360 k-points, bands at 465 k-points): 11 s on 16 vCPUs (AMD EPYC).", "Together these used 39 vCPU-minutes."]}}